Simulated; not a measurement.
{"subject": "a clean grain boundary", "material": "Ag (fcc)", "boundary": "Σ3 (110)/(114)[1-10] asymmetric tilt boundary", "method": "Plane-wave PAW DFT in our DFT code, at 0 K, without vibrations or spin–orbit coupling. The cell is a periodic bicrystal of 58 atoms, with two equivalent boundaries about 14 Å apart. r²SCAN relaxed its atoms (to 0.01 eV/Å, from a shaken start in place of the program's test for saddles) and its third vector, with the other two held at r²SCAN's bulk lattice. The boundary's energy is the bicrystal's excess over the perfect crystal, on the same k-points in the plane. The work of separation is the energy to part one boundary into two faces in the same repeat, so it has no plastic work and no larger reconstruction. The faces are as the cut leaves them, and may keep part of the boundary. r²SCAN relaxed the faces on a coarser mesh, and their energy is on the bicrystal's. The values in PBEsol and RPBE are single points on r²SCAN's structures, scaled evenly to each method's own bulk volume. The bicrystal's mesh has 120 k-points, a Gaussian smearing of 0.15 eV is extrapolated to none, and the smooth cutoff's middle is 450 eV in r²SCAN, 450 eV in PBEsol and 450 eV in RPBE. The search for lower electronic states was on for these energies.", "search": "Potentials only proposed the structures. 902 trials, many with annealing, varied the grains' slide and the boundary's number of atoms, in repeats of up to 2 coincidence cells. Most ran on the learned potential NEP89, and the learned potential PET-MAD ranked the best. The first two searches, which were independent, ended on the same energy. r²SCAN relaxed 2 candidates, and this is the lowest that ended soundly, or the simplest within 0.003 J/m² plus 0.7% of it. The cut is the weakest that the potential found among 36 flat and wavy ones, with the two weakest compared in r²SCAN.", "lab_check": "This sort missed its lab check, of clean boundaries in metals. The median of three of our higher-energy boundaries stood for a polycrystal. The energies were measured hot, and ours are at 0 K. Works of separation are unchecked.", "our_tests": "These are of samples from all our crystals. Of 62 boundaries searched again, about three times as long and from other seeds, 4 fell by 3 to 5% in energy and no other by over 1%. In 30, grains 1.7 times as thick changed the energy by 1.3% on average (at most 6.5%), and the excess volume by 0.03 Å (10% of its mean). Relaxing 13 again, with no symmetry and the program's own tolerances and test for saddles, left 12 within 0.5%, while one grain of the other transformed. On six, VASP's r²SCAN was within 3% of our DFT code's in the work of separation, and in the energy within 4%, or 0.003 J/m² for a twin of 0.02.", "geometry": {"disorientation_deg": 60.0, "lower_grain's_directions": {"x": "[1-10]", "y": "[00-1]"}, "r²SCAN_lattice_constants_A": [4.105, 4.105, 4.105], "in_series": ["the misorientation of the (111) twin, on other planes through [1-10], at 35.3° (the plane's inclination to (111))"]}, "boundary_energy_J_m2": {"r²SCAN": 0.278, "PBEsol": 0.329, "RPBE": 0.222}, "work_of_separation_J_m2": {"r²SCAN": 1.85, "PBEsol": 2.04, "RPBE": 1.1}, "agreement": "The methods agree on the sign of the boundary's energy, and span 38% of r²SCAN's value. The methods agree on the sign of the work of separation, and span 51% of r²SCAN's value.", "r²SCAN_plain_faces": {"about": "r²SCAN relaxed the perfect crystal's slab, 14 Å thick or more and in its smallest repeat, at the flat cut on this plane that the potential found weakest. Where the grains' planes differ, it's the mean of their two slabs. The work to those faces is the work of that cleaving less the boundary's energy.", "work_of_cleaving_the_perfect_crystal_J_m2": 2.16, "work_of_separation_to_those_faces_J_m2": 1.88}, "r²SCAN_form": {"about": "A bond joins atoms within 3.5 Å. An atom is disturbed if its nearest shells, of twelve or more atoms, lie, as a root mean square, over a tenth of the shortest bond from their places in either grain. A hole's radius is the distance from its middle to the nearest nucleus. Counts are for one boundary.", "excess_volume_A3_per_A2": 0.16, "repeat_in_coincidence_cells": 1, "repeat's_area_A2": 35.7, "the_boundary's_plane_is": "no mirror or glide plane", "disturbed_atoms_per_nm2": 25.2, "net_bonds_missing_per_nm2": 2.8, "bonds_cut_in_separation_per_nm2": 44.8, "shortest_distances_A": {"bicrystal": {"Ag–Ag": 2.79}, "bulk": {"Ag–Ag": 2.9}}, "roomiest_hole's_radius_A": {"bicrystal": 2.18, "bulk": 2.05}}, "r²SCAN_sites": {"about": "The 12 most disturbed of the boundary's unlike sites, and then the bulk's.", "columns": ["element", "height_over_the_boundary_A", "in_each_repeat", "bonds", "shortest_bond_A", "mean_bond_A", "voronoi_volume_A3", "bader_charge_e"], "rows": [["Ag", 0.8, 1, 12, 2.81, 2.89, 17.0, -0.01], ["Ag", 1.09, 1, 11, 2.79, 2.9, 18.0, 0.0], ["Ag", -0.51, 1, 11, 2.79, 2.89, 17.8, 0.0], ["Ag", 2.29, 1, 11, 2.81, 2.86, 17.2, -0.01], ["Ag", -0.65, 1, 12, 2.8, 2.9, 17.0, -0.01], ["Ag", -1.51, 1, 13, 2.89, 3.03, 19.0, 0.01], ["Ag", -2.04, 1, 11, 2.8, 2.85, 17.0, -0.02], ["Ag", -0.04, 1, 13, 2.8, 3.03, 18.7, 0.01], ["Ag", -3.28, 1, 12, 2.82, 2.94, 17.7, -0.01], ["Ag", 1.52, 1, 12, 2.84, 2.95, 18.0, 0.01], ["Ag", -3.3, 1, 12, 2.8, 2.95, 18.0, 0.01], ["Ag", 3.07, 1, 12, 2.85, 2.92, 17.5, 0.01], ["Ag", "bulk", null, 12, 2.9, 2.9, 17.3, 0.0]]}, "r²SCAN_structure": {"about": "The relaxed bicrystal, in Cartesian Å. One boundary lies at z = 14.19, and the other at about 0.", "cell": [[2.903, 0.0, 0.0], [0.0, 12.315, 0.0], [0.0, -5.232, 28.378]], "atoms": ["Ag 2.18 10.68 0.22", "Ag 2.18 3.21 0.69", "Ag 2.18 7.35 0.82", "Ag 0.73 0.85 1.69", "Ag 0.73 5.19 2.20", "Ag 0.73 9.30 2.22", "Ag 2.18 11.39 3.45", "Ag 2.18 2.97 3.47", "Ag 2.18 7.22 3.67", "Ag 0.73 1.01 4.95", "Ag 0.73 5.08 5.02", "Ag 0.73 9.31 5.05", "Ag 2.18 3.03 6.43", "Ag 2.18 -0.99 6.45", "Ag 2.18 7.20 6.49", "Ag 0.73 5.11 7.88", "Ag 0.73 0.99 7.91", "Ag 0.73 9.29 7.94", "Ag 2.18 3.01 9.32", "Ag 2.18 7.24 9.35", "Ag 2.18 -1.01 9.42", "Ag 0.73 5.10 10.70", "Ag 0.73 9.35 10.89", "Ag 0.73 0.93 10.91", "Ag 2.18 3.01 12.14", "Ag 2.18 7.13 12.16", "Ag 2.18 -0.85 12.68", "Ag 0.73 4.96 13.54", "Ag 0.73 9.11 13.68", "Ag 0.73 1.63 14.15", "Ag 2.18 6.88 14.99", "Ag 0.73 -0.93 15.28", "Ag 2.18 3.82 15.71", "Ag 0.73 8.77 16.47", "Ag 2.18 1.15 16.67", "Ag 0.73 5.90 17.26", "Ag 2.18 -1.50 17.78", "Ag 0.73 3.20 18.17", "Ag 2.18 7.96 18.79", "Ag 0.73 0.52 19.16", "Ag 2.18 5.23 19.68", "Ag 0.73 -2.27 20.17", "Ag 2.18 2.53 20.63", "Ag 0.73 7.28 21.18", "Ag 2.18 -0.20 21.57", "Ag 0.73 4.55 22.12", "Ag 2.18 -2.97 22.58", "Ag 0.73 1.85 23.06", "Ag 2.18 6.56 23.58", "Ag 0.73 -0.88 23.96", "Ag 2.18 3.88 24.58", "Ag 0.73 -3.73 24.97", "Ag 2.18 1.18 25.49", "Ag 0.73 5.93 26.07", "Ag 2.18 -1.69 26.27", "Ag 0.73 3.26 27.04", "Ag 2.18 -4.30 27.47", "Ag 0.73 0.20 27.75"]}, "run_times": ["search for the boundary's low forms, on the learned potential NEP89 (in LAMMPS) and the learned potential PET-MAD, 2 runs: 356 to 415 s each on 16 vCPUs (AMD EPYC).", "r²SCAN relaxation of the bulk, in our DFT code (1 atoms): 17 s on 16 vCPUs (AMD EPYC).", "r²SCAN relaxation of one form of the boundary, with single points of it and of the perfect crystal, in our DFT code, 2 runs (56 to 58 atoms): 396 to 493 s each on 16 vCPUs (Intel Xeon).", "r²SCAN single points of the bicrystal and the perfect crystal, in our DFT code (58 atoms): 1,998 s on 16 vCPUs (Intel Xeon).", "search for the weakest cut, on the learned potential PET-MAD (58 atoms): 45 s on 16 vCPUs (AMD EPYC).", "r²SCAN relaxation and single point of the cleaved cell, in our DFT code, 3 runs (29 to 58 atoms): 127 to 1,118 s each on 16 vCPUs (AMD EPYC, AMD EPYC 9R45, Intel Xeon).", "PBEsol relaxation of the bulk, in our DFT code (1 atoms): 20 s on 16 vCPUs (AMD EPYC).", "PBEsol single points of the bicrystal and the perfect crystal, in our DFT code (29 atoms): 632 s on 16 vCPUs (AMD EPYC).", "PBEsol single point of the cleaved cell, in our DFT code (58 atoms): 272 s on 16 vCPUs (AMD EPYC).", "RPBE relaxation of the bulk, in our DFT code (1 atoms): 13 s on 16 vCPUs (AMD EPYC).", "RPBE single points of the bicrystal and the perfect crystal, in our DFT code (29 atoms): 843 s on 16 vCPUs (Intel Xeon).", "RPBE single point of the cleaved cell, in our DFT code (58 atoms): 810 s on 16 vCPUs (Intel Xeon).", "search for the perfect crystal's weakest flat cut, on the learned potential PET-MAD (10 atoms): 22 s on 8 vCPUs (AMD EPYC).", "r²SCAN relaxation and single point of the cleaved cell, in our DFT code (10 atoms): 174 s on 8 vCPUs (Intel Xeon)."]}